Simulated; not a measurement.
{"fragment": "Al(N(CH3)2)3Cl", "formula": "AlC6H18N3Cl", "face": "θ-CuAl₂(101)", "about": "Part of a network of reactions for the thermal atomic layer deposition of CuAl2 on itself. The slab was cut from the crystal at rev-vdW-DF2's lattice (a = 6.044, c = 4.870 Å), and is 6.3 Å thick, with its lowest 42% of atoms held and Al and Cu outermost. In rev-vdW-DF2 its surface energy is 20% above that of the lowest face that was tried, (001), at chemical potentials midway between those of the film's equilibria with its two neighbouring solids. In rev-vdW-DF2's tests of this slab with Cl, CO and an adatom, a finer k-mesh than the energies' moved an energy of adsorption by up to 0.03 eV (2.5%), a wider cell (where the site was the same) by 0.01 eV (1.1%), and more held layers by 0.11 eV (10.4%), where the percentages are of those energies' mean size. By rev-vdW-DF2's static energies this ending would take up more Al even at the film's Al-poor limit, so a lone fragment here binds to a face that would probably be partly covered. The film is taken to be this form of the crystal, though it may grow in another, or be amorphous.", "method": "Plane-wave PAW DFT. rev-vdW-DF2 made the structures and vibrations, from starts that learned potentials proposed, and r²SCAN+rVV10, optB88-vdW and RPBE are single points on those structures. optB88-vdW is close kin to rev-vdW-DF2, so their agreement shows little, and RPBE has no dispersion, so it binds large fragments too weakly. A star marks what is adsorbed. Each fragment is alone in its cell on a clean face, where a film that grows is crowded and rough. Energies are electronic, with no zero-point energy unless they say so. The slab is Al64Cu32, with its lowest 40 atoms held, in a cell of 1.88 nm² by 25 Å, with a dipole correction. Its k-mesh is 2×2 shifted for structures and 2×2 shifted for energies, which are extrapolated from a Gaussian smearing of 0.2 eV. Each energy had a search for lower electronic states. rev-vdW-DF2's also tested for a magnet, and the other methods have spin only where it found one. Free molecules and solids were relaxed in rev-vdW-DF2 too, in cells and meshes of their own, and each method has one cutoff for them and the slab. Atoms count as bonded within 1.22 times the sum of their covalent radii plus 0.1 Å, and hollows of different stacking aren't told apart. Wavenumbers are with the slab held still, so by the reduced mass the stretch of a bond to one of its atoms is too low, by up to about half where that atom is much the lighter.", "search": "The learned potential PET-MAD relaxed 112 starts, which were made by docking it at random sites. It then tried 96 changes to the lowest. Another learned potential relaxed 144 more starts. DFT relaxed 4 of the proposed structures.", "known_errors": ["Against 9 binding energies of H, O and small molecules on Ru, Rh and Ir, derived from measurements, the mean absolute error was 0.33 eV (29% of the mean size) in rev-vdW-DF2, 0.49 (43%) in r²SCAN+rVV10, 0.33 (29%) in optB88-vdW and 0.29 (25%) in RPBE. In rev-vdW-DF2, all of them were too strong. RPBE's error is mostly that of NH₃ and two alkanes, which it binds too weakly or not at all. In rev-vdW-DF2, 7 differences between them of over 0.2 eV (0.61 on average) were 25% off, and 100% had the right sign. So rev-vdW-DF2 missed our pass mark (0.2 eV and 25%, with differences under 50% off and 85% right in sign). Trends between faces are barely tested. No measured case had a halogen, a precursor or a large ligand, or was on Mo or a compound.", "In all 26 whole reactions that were checked against tabulated enthalpies (of metal halides, carbonyls and RuO₄), all four methods put the way from the gaseous precursor to the film too far uphill, by a mean 1.6 to 1.9 eV a molecule (47% to 57% of the mean size). Their spread doesn't show this error, and how it's shared among the steps is unknown.", "A random 75 early fragments were searched again, about three times as hard and from another seed. In rev-vdW-DF2 that found a state over 0.1 eV lower (3% of a mean formation energy) in 6 of them, by at most 0.8 eV. The larger ones among them had had about 50 to 65 starts on PET-MAD, where later ones have 112."], "first_starts_that_became_something_else_on_PET-MAD": {"Al(N(CH3)2)3* + Cl*": 15, "Al(N(CH3)2)2Cl* + N(CH3)2*": 2}, "formation_energy_eV": {"reaction": "Al(solid) + 6 CH4(g) + 3 NH3(g) + HCl(g) → Al(N(CH3)2)3Cl* + 8 H2(g)", "rev-vdW-DF2": 1.05, "r²SCAN+rVV10": 1.41, "optB88-vdW": 0.52, "RPBE": 4.87, "range": "4.35 eV, 222% of their mean size (0.89 eV without RPBE)", "signs": "agree"}, "in_rev-vdW-DF2": {"bonded": "Al to 2 Al and 1 Cu; N to 1 Al (×3)", "bonds_to_the_slab_Å": {"Al1–Cu(s)": [2.6], "Al1–Al(s)": [3.0, 3.09], "N6–Al(s)": [1.96], "N15–Al(s)": [2.04], "N24–Al(s)": [2.01]}, "own_bonds_Å": {"Al1–N6": 2.11, "C2–N6": 1.49, "N6–C7": 1.49, "Al1–N15": 1.99, "C11–N15": 1.48, "N15–C16": 1.49, "Al1–N24": 2.13, "C20–N24": 1.5, "N24–C25": 1.5, "Al1–Cl29": 2.23}, "bader_charge_e": -1.11, "bader_charges_e": {"Al1": 2.29, "C2": 0.26, "N6": -1.47, "C7": 0.28, "C11": 0.28, "N15": -1.48, "C16": 0.27, "C20": 0.26, "N24": -1.44, "C25": 0.25, "Cl29": -0.8}, "work_function_eV": {"clean": 4.58, "with_it": 4.22}, "d_band_centre_of_the_bonded_atoms_when_clean_eV": -3.3, "largest_move_of_a_slab_atom_Å": 0.77, "poses_and_their_eV_above_it_on_the_structures_mesh": [["Al to 2 Al and 1 Cu; N to 1 Al (×3)", 0.0], ["Al to 2 Al and 1 Cu; N to 1 Al (×3)", 0.04], ["Al to 3 Al; N to 1 Al (×3)", 0.05], ["N to 1 Al (×2); N to 1 Cu", 0.31]], "structure_Å": "Al1 0.00 0.00 2.05; C2 2.72 -0.90 2.40; H3 2.66 -0.69 3.48; H4 3.57 -1.57 2.21; H5 2.91 0.04 1.88; N6 1.45 -1.52 1.93; C7 1.29 -2.77 2.72; H8 2.23 -3.35 2.69; H9 1.06 -2.54 3.77; H10 0.51 -3.41 2.30; C11 -2.84 0.04 2.63; H12 -2.90 1.06 2.21; H13 -3.84 -0.42 2.52; H14 -2.58 0.11 3.70; N15 -1.83 -0.77 1.90; C16 -1.91 -2.14 2.46; H17 -1.53 -2.17 3.49; H18 -2.96 -2.48 2.45; H19 -1.34 -2.84 1.84; C20 -0.81 2.85 2.78; H21 -1.83 2.72 2.39; H22 -0.58 3.93 2.77; H23 -0.77 2.48 3.81; N24 0.17 2.12 1.92; C25 1.53 2.50 2.39; H26 1.69 2.15 3.42; H27 1.64 3.60 2.38; H28 2.30 2.08 1.73; Cl29 0.13 0.03 4.28; Al(s) -2.02 -0.85 -0.13; Cu(s) 0.16 0.34 -0.52; Al(s) 1.32 -1.72 -0.02; Al(s) 0.00 2.85 0.06"}, "notes_on_the_results": {"doubts": ["It moves an atom of the slab by 0.77 Å, so it doesn't simply lie on the face as that was cut."]}, "run_times": ["a search for a fragment's poses with the learned potential PET-MAD (125 atoms): 856 s on 16 vCPUs (Intel Xeon).", "relaxations with a learned potential, and not DFT (125 atoms): 14 s on one shared H100.", "rev-vdW-DF2 relaxation of a slab, 5 runs (96 to 125 atoms): 142 to 548 s each on 16 vCPUs (AMD EPYC, Intel Xeon).", "rev-vdW-DF2 single point on a slab, with a search for lower electronic states, 4 runs (96 to 125 atoms): 40 to 200 s each on 16 vCPUs (AMD EPYC, Intel Xeon).", "r²SCAN+rVV10 single point on a slab, with a search for lower electronic states, 2 runs (96 to 125 atoms): 136 to 238 s each on 16 vCPUs (Intel Xeon).", "optB88-vdW single point on a slab, with a search for lower electronic states, 2 runs (96 to 125 atoms): 31 to 139 s each on 16 vCPUs (AMD EPYC, Intel Xeon).", "RPBE single point on a slab, with a search for lower electronic states, 2 runs (96 to 125 atoms): 27 to 29 s each on 16 vCPUs (AMD EPYC).", "rev-vdW-DF2 force constants of an adsorbate by finite differences in the DFT code, 5 runs (125 atoms): 649 to 2,860 s each on 16 vCPUs (AMD EPYC, Intel Xeon)."]}